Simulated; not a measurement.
{"formula": "Ga2TiF6", "space_group": "C2/m", "property": "band gap", "method": {"name": "HSE06, without phonons or spin–orbit coupling, but for the values that name the coupling", "program": "dft", "known_error": "We have no test on such crystals, and in our tests on other compounds of early transition metals HSE06 was usually wider than the measured gap, mostly an edge of absorption, by 0.4 to 1.0 eV."}, "caution": "The crystal's structure or ground state is in some doubt; see the notes after the results.", "structure": {"cell": {"a": 8.799, "b": 6.506, "c": 4.739, "beta": 91.48}, "sites": [["Ga", "4i", 0.3177, 0, 0.6333], ["Ti", "2a", 0, 0, 0], ["F", "4i", 0.1434, 0, 0.3034], ["F", "8j", 0.1173, 0.1985, 0.8196]], "relaxed_in": "r²SCAN+U+rVV10 (U = 1.4 eV on Ti)", "starting_structure": "a calculated one from the Alexandria database"}, "values": {"band_gap_eV": 3.23, "gap_type": "direct", "valence_top_at": "Γ", "conduction_bottom_at": "Γ", "least_direct_gap_eV": 3.23, "band_gap_with_spin_orbit_eV": 3.23}, "ground_state": {"method": "r²SCAN+U+rVV10", "program": "dft", "energy_above_hull_meV_per_atom": 200, "band_gap_eV": 2.55, "magnetic_order": "none"}, "notes_on_the_results": {"notes": ["Spin–orbit coupling doesn't change the gap in r²SCAN on this structure, and so is taken not to change HSE06's.", "The remaining notes are on the crystal's structure and ground state.", "Started from a learned potential's guess instead, DFT relaxes the crystal into another form, with space group C2/m and 15.71 Å³ per atom, which is 23 meV per atom lower, and which the energy above the hull doesn't count."]}, "run_times": {"this_property": ["HSE06 single point with band energies (9 atoms, 75 k-points, bands at 8 k-points): 23 s on 16 vCPUs (Intel Xeon).", "r²SCAN single point, 2 runs (9 atoms): 5 s (72 k-points) and 23 s (288 k-points) on 4 vCPUs (Intel Xeon).", "r²SCAN single point with band energies, 2 runs (9 atoms, 72 k-points): 8 s (bands at 29 k-points) and 15 s (bands at 117 k-points) on 4 vCPUs (Intel Xeon).", "r²SCAN+SOC single point with band energies (9 atoms, 72 k-points, with a search for the band edges over many further k-points): 8 s on 16 vCPUs (Intel Xeon).", "Together these used 12 vCPU-minutes.", "Of these, the runs added for a hybrid functional (methods run: HSE06) used 6.1 vCPU-minutes.", "Of these, the runs added for a study of the band edges with spin–orbit coupling (methods run: r²SCAN, r²SCAN+SOC) used 5.5 vCPU-minutes.", "A calculation may also rest on runs that weren't added for it."]}}